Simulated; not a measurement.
{"formula": "Bi3AlSb2O11", "space_group": "Pc", "property": "spin–orbit splittings at the band edges", "method": {"name": "r²SCAN with spin–orbit coupling", "program": "dft", "known_error": "In our tests on 11 semiconductors with no atom heavier than tellurium, r²SCAN's split-off energies were typically 5% under the measured ones (in Carrier and Wei, arXiv:cond-mat/0403409), while its gaps are usually too narrow, and its spin splittings have had only one test against measurement (Sakano et al., arXiv:1205.3005)."}, "notes": ["The bands, and so the gap, were made self-consistent with spin–orbit coupling, with no atom moved.", "The ground state's gap with the coupling is from another run, whose band edges were sought in another way.", "Coordinates of k are in the reciprocal axes of the conventional cell.", "The remaining notes are on the crystal's structure and ground state.", "With spin–orbit coupling a gap in r²SCAN is usually too narrow, so it needn't be nearer the real one than the gap without."], "caution": "The crystal's structure or ground state is in some doubt; see the notes after the results.", "values": {"r²SCAN_gap_without_the_coupling_eV": 3.46, "r²SCAN_gap_with_the_coupling_eV": 3.08, "valence_top_at": "zone-boundary point k = (0.5, 0.5, −1)", "conduction_bottom_at": "near k = (0.4, 0.33, −0.83)", "valence_spin_splitting_meV": 0, "valence_spin_splitting_coefficient_α_eV_Å": "under 0.05", "conduction_spin_splitting_meV": 52, "conduction_spin_splitting_coefficient_α_eV_Å": 0.33}, "structure": {"cell": {"a": 9.433, "b": 9.49, "c": 13.389, "beta": 134.95}, "sites": [["Bi", "2a", 0, -0.0121, 0], ["Bi", "2a", 0.029, 0.3617, 0.1106], ["Bi", "2a", 0.2232, 0.0876, 0.3558], ["Bi", "2a", 0.4763, 0.486, 0.9782], ["Bi", "2a", 0.6971, 0.1396, 0.1065], ["Bi", "2a", 0.9997, 0.397, 0.3561], ["Al", "2a", 0.1549, 0.2556, 0.7386], ["Al", "2a", 0.3287, 0.2491, 0.07], ["Sb", "2a", 0.4868, 0.409, 0.7302], ["Sb", "2a", 0.4869, 0.0914, 0.7299], ["Sb", "2a", 0.6446, 0.2518, 0.3855], ["Sb", "2a", 0.8476, 0.2464, 0.7378], ["O", "2a", 0.0489, 0.2463, 0.9474], ["O", "2a", 0.2008, 0.348, 0.3356], ["O", "2a", 0.2722, 0.0981, 0.7267], ["O", "2a", 0.2848, 0.4082, 0.7385], ["O", "2a", 0.3237, 0.0414, 0.0714], ["O", "2a", 0.3369, 0.4588, 0.0711], ["O", "2a", 0.3506, 0.2505, 0.5922], ["O", "2a", 0.3475, 0.2574, 0.2227], ["O", "2a", 0.3626, 0.2587, 0.9457], ["O", "2a", 0.6277, 0.2493, 0.5246], ["O", "2a", 0.6171, 0.244, 0.2223], ["O", "2a", 0.6298, 0.2495, 0.8686], ["O", "2a", 0.6492, 0.0394, 0.3903], ["O", "2a", 0.6544, 0.4616, 0.3918], ["O", "2a", 0.6992, 0.407, 0.7284], ["O", "2a", 0.704, 0.0875, 0.7334], ["O", "2a", 0.7866, 0.3557, 0.1289], ["O", "2a", 0.9395, 0.2414, 0.5275], ["O", "2a", 0.9887, 0.1412, 0.1309], ["O", "2a", 0.984, 0.1525, 0.3352], ["O", "2a", 1.0029, 0.3877, 0.7416], ["O", "2a", 1.0153, 0.1124, 0.7441]], "relaxed_in": "r²SCAN", "starting_structure": "a calculated one from the Materials Project"}, "ground_state": {"method": "r²SCAN", "program": "dft", "energy_above_hull_meV_per_atom": 5, "magnetic_order": "none"}, "notes_on_the_results": {"notes": ["Without the coupling, neither edge is a threefold level that lies clear of the other bands, so no split-off energy is given.", "Spins at the valence edge: the band's two branches lie within 1 meV of each other. Near the zone-boundary point k = (0.5, 0.5, −1) they have no splitting that is linear in k, or one with a coefficient under 0.05 eV Å. The fit gives about 0.033, which is too small to be resolved here.", "Spins at the conduction edge: the band's two branches lie 52 meV apart. The edge lies 0.137 Å⁻¹ from the zone-boundary point k = (0.5, 0.5, −1), where time reversal makes them meet, and 26 meV lower than the band there. Near that point they part by 2αk, with a linear coefficient α of 0.33 eV Å across [1 0 1] and next to nothing along it. The spins mix Rashba's pattern with Dresselhaus's. Their component along any one axis makes up at most 67% of their squared length, with each direction of k weighted by its splitting squared. But the spin–orbit field that splits the branches keeps less to one axis than the spins do, since they follow it more fully along some axes than along others. The field's share, which is the largest α² over the sum of α² along α's three principal axes, is 55%, and counts as the overall share. Rashba's pattern makes up 31% of the spins' squared length, with the same weights.", "The remaining notes are on the crystal's structure and ground state.", "The ground state's band edges weren't searched for again with spin–orbit coupling, so its gap with that may be too wide.", "Without spin–orbit coupling, a wide gap in r²SCAN of an oxide of Bi is typically within about 10% of the measured edge of absorption."]}, "run_times": {"this_property": ["r²SCAN+SOC single point with band energies (68 atoms, 16 k-points, with a search for the band edges over many further k-points): 21 min on 16 vCPUs (Intel Xeon)."]}}